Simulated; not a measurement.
{"formula": "K2Li2ThTe4", "space_group": "C2/m", "property": "electric field gradients and quadrupole couplings", "method": {"name": "r²SCAN+rVV10", "program": "dft", "known_error": "In our tests on 74 crystals, 83 quadrupole couplings of various elements lay typically 10% from the measured ones, and within 25% four times in five, though small ones can be far off."}, "notes": ["The gradients are for atoms at rest. Vzz is the tensor's principal value of largest size. A coupling is the size of eQVzz/h, for the isotope's tabulated quadrupole moment Q (Stone, IAEA, INDC(NDS)-0833, 2021). A site's number counts its element's sites in the structure's order.", "Spin–orbit coupling is left out, which can move the gradients at and beside Th and Te. In our tests it moved some heavy elements' by next to nothing, and Bi's in Bi₂Se₃ by over half.", "We haven't compared a gradient at Th with measurement, so the known error doesn't cover it.", "The remaining notes are on the crystal's structure and ground state.", "The gap in r²SCAN+rVV10 is typically 20 to 30% too narrow, by our tests.", "With spin–orbit coupling a gap in r²SCAN+rVV10 is usually too narrow, so it needn't be nearer the real one than the gap without."], "caution": "Some of these results are doubtful; see the notes after them.", "values": {"sites": {"K": {"Vzz_1e21_V_per_m2": -0.38, "asymmetry": 0.45, "isotope": "39K", "quadrupole_coupling_size_MHz": 0.558, "highest_NQR_line_MHz": 0.288}, "Li": {"Vzz_1e21_V_per_m2": 0.025, "asymmetry": 0.98, "isotope": "7Li", "quadrupole_coupling_size_MHz": 0.024, "highest_NQR_line_MHz": 0.014}, "Th": {"Vzz_1e21_V_per_m2": 8.32, "asymmetry": 0.57, "isotope": "229Th", "quadrupole_coupling_size_MHz": 626, "highest_NQR_line_MHz": 178}, "Te1": {"Vzz_1e21_V_per_m2": 3.96, "asymmetry": 0.28}, "Te2": {"Vzz_1e21_V_per_m2": -2.9, "asymmetry": 0.75}}}, "structure": {"cell": {"a": 16.547, "b": 4.558, "c": 8.337, "beta": 110.82}, "sites": [["K", "4i", 0.1375, 0, 0.563], ["Li", "4i", 0.3164, 0, 0.009], ["Th", "2a", 0, 0, 0], ["Te", "4i", 0.2008, 0, 0.1885], ["Te", "4i", 0.484, 0, 0.2471]], "relaxed_in": "r²SCAN+rVV10", "starting_structure": "a calculated one from the Alexandria database"}, "ground_state": {"method": "r²SCAN+rVV10", "program": "dft", "energy_above_hull_meV_per_atom": 3, "magnetic_order": "none"}, "notes_on_the_results": {"notes": ["Where the asymmetry is near 1, Vzz's sign and axis say little."]}, "run_times": {"this_property": ["r²SCAN+rVV10 single point with electric field gradients (9 atoms, 128 k-points): 45 s on 4 vCPUs (Intel Xeon)."]}}